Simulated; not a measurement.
{"formula": "Au2SCl2", "space_group": "P-1", "property": "band gap", "method": {"name": "HSE06, without phonons or spin–orbit coupling, but for the values that name the coupling", "program": "dft", "known_error": "In our tests on 27 semiconductors to which it gave under 1 eV, HSE06 missed the measured gap by 0.2 eV on average."}, "notes": ["HSE06's band edges were sought on its k-mesh, at points where the ground state's bands lie at or near their edges, and where its own levels pointed to a narrower gap. So a place that symmetry doesn't fix is usually taken from those bands, and is only rough.", "The change that spin–orbit coupling makes to the gap is from HSE06 made self-consistent with it.", "Coordinates of k are in the reciprocal axes of the conventional cell."], "values": {"band_gap_eV": 0.49, "gap_type": "indirect", "valence_top_at": "zone-boundary point k = (0, 0, 0.5)", "conduction_bottom_at": "near k = (−0.25, 0.32, 0.35)", "least_direct_gap_eV": 1.21, "least_direct_gap_at": "near k = (0.09, −0.02, 0.15)", "band_gap_with_spin_orbit_eV": 0.52, "least_direct_gap_with_spin_orbit_eV": 1.22}, "structure": {"cell": {"a": 3.554, "b": 7.143, "c": 9.097, "alpha": 83.76, "beta": 78.68, "gamma": 79.69}, "sites": [["Au", "2i", 0.0806, 0.3658, 0.3312], ["Au", "2i", 0.2347, 0.7427, 0.9946], ["S", "2i", 0.4037, 0.5061, 0.8274], ["Cl", "2i", 0.0622, 0.9616, 0.1816], ["Cl", "2i", 0.4242, 0.7637, 0.5023]], "relaxed_in": "r²SCAN+rVV10", "starting_structure": "a calculated one from the Alexandria database"}, "ground_state": {"method": "r²SCAN+rVV10", "program": "dft", "energy_above_hull_meV_per_atom": 0, "band_gap_eV": 0.24, "band_gap_with_spin_orbit_eV": 0.26, "magnetic_order": "none"}, "run_times": {"this_property": ["HSE06 single point with band energies, 2 runs (10 atoms): 7 s (20 k-points, bands at 3 k-points) and 20 s (96 k-points, bands at 8 k-points) on 16 vCPUs (AMD EPYC).", "HSE06+SOC single point with band energies (10 atoms, 20 k-points, bands at 3 k-points): 2.8 min on 16 vCPUs (Intel Xeon).", "Together these used 51 vCPU-minutes."]}}